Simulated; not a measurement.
{"material": "amorphous Sb₁₉Te₈₁", "family": "selector and phase-change alloys", "design": {"base": "Te", "second": "Sb", "second_percent": 19, "third": null, "third_percent": 0, "fourth": null, "fourth_percent": 0}, "nominal_atomic_percent": {"Sb": 19.0, "Te": 81.0}, "method": "One cell of this glass, which learned potentials quenched from the melt and DFT then relaxed. One cell's values scatter about the glass's. The melts were cooled under a load, which was chosen to bring six trial glasses near their measured densities. So fast a quench leaves more disorder than a real glass has, and the composition may really crystallise or unmix. VASP then calculated the cells in r²SCAN+rVV10 at one k-point, without spin. A cell counts as relaxed if no force is over 0.15 eV/Å. A learned potential proposes how the ions follow a strain or a field, and directions in which it slides are pinned. That can leave one cell's modulus a fifth too high. The moduli are Voigt's averages, an upper bound. Neighbours are counted within 0.4 Å of the sum of their covalent radii but not across four-membered rings, and their means are over the atoms. The mean bond length averages each kind of bond's median. The formation energy is from the elements' crystals and molecules, whose runs had their own cutoff and k-meshes, with no correction. The electrons' responses are plain r²SCAN's. The spectrum is of independent electrons on a finer mesh, with the empty bands raised by HSE06's shift. Tauc's line is fitted where α is 100,000 to 400,000 per cm. The index is at 1550 nm, from that spectrum alone. The index leaves out the defects' absorption, below the Tauc gap or under 0.25 eV in r²SCAN. A nearly gapless cell's index can be a fifth from the others'.", "check_against_measurements": {"summary": "Against measurements on chalcogenide films and glasses, this method's mean error, and its root-mean-square error in a change, were: density 3% low and 4% (32 cases, and 1 with no value); Young's modulus 14% low and 20% (32 cases); index 7% high and 11% (18 cases); dielectric constant κ 4% high and 24% (8 cases, and 2 with no value); Tauc gap 22% low and 29% (27 cases). Over amorphous materials of all sorts, they were 1% high and 2% for 50 bond lengths, and 1% high and 13% for 53 coordination numbers. Between like materials the Tauc gap did no better than predicting no change. There were too few cases to judge dielectric constant κ. No formation energy or thermal conductivity was compared.", "properties": {"density": {"bar": "met", "least_change_taken_as_resolved": "10%"}, "Young's modulus": {"bar": "missed, with an error in a change of 20%, against a bar of 13% and 44% for predicting no change", "least_change_taken_as_resolved": "22%"}, "refractive index": {"bar": "missed, with an error in a change of 11%, against a bar of 3.5% and 22% for predicting no change", "least_change_taken_as_resolved": "13%"}, "mean bond length": {"bar": "missed, with an error in a change of 2.7% among films, against a bar of 2% and 22% for predicting no change", "least_change_taken_as_resolved": "4%"}, "mean coordination number": {"bar": "missed, with an error in a change of 13% (15% among films), against a bar of 10% and 69% for predicting no change", "least_change_taken_as_resolved": "17%"}}, "failed": {"Tauc gap, between like materials": "an error in a change of 29%, against a bar of 9% and 24% for predicting no change"}}, "atoms_in_the_cell": {"Sb": 18, "Te": 79}, "density_g_per_cm3": 5.873, "youngs_modulus_gpa": 20.345, "mean_coordination": 2.515, "mean_bond_length_angstrom": 2.882, "formation_energy_ev_per_atom": 0.062, "bulk_modulus_gpa": 17.38, "shear_modulus_gpa": 7.796, "failures": [], "structure_from_the_learned_potential": {"cubic_cell_side_angstrom": 14.903, "positions_angstrom": {"Sb": [[6.631, 0.323, 12.074], [3.71, 4.953, 0.063], [9.922, 12.027, 2.253], [3.315, 11.714, 13.359], [0.272, 7.799, 6.527], [11.729, 5.994, 10.476], [7.455, 0.694, 1.31], [4.025, 3.884, 11.204], [10.171, 0.591, 4.399], [4.248, 8.456, 7.347], [11.603, 5.89, 3.104], [14.596, 13.027, 13.813], [0.024, 0.131, 2.967], [3.878, 7.983, 12.192], [12.765, 9.393, 8.459], [4.598, 0.793, 8.46], [13.865, 12.492, 5.896], [10.158, 9.422, 12.003]], "Te": [[10.12, 14.651, 1.119], [11.145, 8.017, 1.233], [1.081, 3.619, 5.593], [3.307, 0.814, 2.872], [2.253, 1.748, 9.848], [9.385, 3.865, 7.36], [5.497, 10.946, 6.588], [9.175, 1.034, 7.157], [10.695, 1.205, 12.937], [1.809, 3.294, 1.51], [10.268, 2.875, 10.614], [7.972, 9.831, 6.111], [8.655, 10.578, 0.217], [1.696, 10.234, 9.629], [8.888, 14.125, 10.75], [3.075, 4.288, 7.606], [0.248, 0.394, 6.336], [5.943, 4.73, 2.043], [5.816, 5.91, 12.64], [7.073, 6.895, 0.374], [14.307, 11.858, 9.108], [4.762, 13.421, 10.123], [8.579, 2.839, 3.435], [10.54, 3.79, 1.436], [2.264, 7.804, 0.677], [12.243, 2.214, 5.478], [4.356, 2.375, 13.588], [12.683, 11.204, 0.02], [7.936, 2.309, 13.888], [6.203, 6.481, 8.82], [5.402, 6.933, 5.236], [9.059, 6.782, 11.326], [11.686, 10.406, 5.594], [13.434, 8.624, 4.195], [6.617, 4.203, 7.124], [1.948, 6.536, 8.848], [1.877, 14.474, 11.683], [13.167, 8.351, 11.168], [10.841, 12.328, 13.023], [14.289, 4.424, 9.284], [1.863, 12.394, 0.811], [6.657, 1.506, 5.418], [4.625, 9.374, 14.552], [14.74, 10.52, 2.51], [9.587, 5.581, 14.09], [1.176, 10.073, 12.388], [7.214, 12.861, 8.839], [1.726, 1.37, 14.189], [6.505, 2.455, 10.165], [12.536, 14.151, 11.68], [5.307, 8.834, 3.299], [12.286, 4.803, 13.371], [12.114, 13.773, 7.693], [12.625, 13.556, 3.558], [0.023, 3.261, 11.881], [1.724, 6.185, 4.543], [4.567, 2.975, 4.109], [13.191, 5.519, 6.558], [7.616, 12.829, 3.75], [2.567, 13.917, 6.978], [9.184, 6.458, 4.486], [10.355, 10.662, 9.447], [5.89, 13.594, 14.613], [11.041, 6.915, 7.674], [9.775, 12.648, 6.644], [8.318, 8.578, 8.583], [13.891, 2.802, 3.308], [3.905, 13.435, 4.458], [13.525, 7.061, 14.472], [2.124, 10.154, 6.135], [5.347, 9.723, 10.529], [13.829, 0.511, 0.272], [12.543, 2.18, 9.253], [14.89, 6.292, 1.997], [5.486, 12.087, 2.072], [1.62, 5.385, 12.606], [8.566, 8.398, 2.537], [2.467, 9.273, 3.216], [7.375, 10.532, 12.345]]}}, "structure_relaxed_by_dft": {"cubic_cell_side_angstrom": 15.139, "positions_angstrom": {"Sb": [[6.803, 0.359, 12.377], [3.802, 4.925, 0.156], [10.287, 12.236, 2.329], [3.36, 11.736, 13.662], [0.37, 7.926, 6.572], [11.89, 6.034, 10.576], [7.661, 0.514, 1.322], [4.07, 4.038, 11.416], [10.353, 0.514, 4.412], [4.331, 9.02, 7.476], [11.6, 5.894, 3.164], [14.854, 13.214, 14.1], [0.081, 0.137, 3.113], [4.054, 8.098, 12.35], [12.944, 9.564, 8.738], [4.646, 0.852, 8.741], [14.022, 12.798, 6.22], [10.303, 9.484, 12.175]], "Te": [[10.432, 14.859, 1.189], [11.247, 8.122, 1.373], [1.04, 3.792, 5.683], [3.358, 0.927, 2.757], [2.199, 1.825, 10.004], [9.365, 3.792, 7.471], [5.752, 11.439, 6.536], [9.201, 0.974, 7.158], [11.616, 1.5, 12.987], [1.87, 3.424, 1.59], [10.642, 2.659, 10.558], [8.079, 9.915, 6.158], [8.921, 10.834, 0.329], [1.597, 10.572, 9.959], [8.964, 14.247, 10.997], [3.057, 4.392, 7.659], [0.24, 0.404, 6.363], [5.937, 4.73, 2.18], [5.908, 5.979, 12.78], [7.335, 6.936, 0.293], [14.418, 12.06, 9.451], [4.725, 13.668, 10.329], [8.589, 2.673, 3.434], [10.526, 3.934, 1.348], [2.227, 7.743, 0.738], [12.343, 2.319, 5.359], [4.357, 2.392, 13.732], [12.834, 11.433, 15.076], [8.026, 2.221, 14.235], [6.336, 6.502, 8.807], [5.332, 7.265, 5.441], [9.171, 6.935, 11.407], [11.895, 10.581, 5.852], [13.601, 8.922, 4.334], [6.607, 4.206, 7.127], [2.163, 6.785, 8.77], [1.841, 14.897, 11.931], [13.374, 8.314, 11.389], [10.884, 12.572, 13.25], [14.491, 4.704, 9.391], [1.897, 12.558, 0.824], [6.73, 1.527, 5.426], [4.672, 9.414, 14.806], [15.076, 10.705, 2.683], [9.573, 5.752, 14.244], [1.172, 10.155, 12.665], [7.162, 13.067, 9.019], [1.718, 1.465, 14.355], [6.583, 2.456, 10.433], [12.69, 14.31, 11.863], [5.436, 9.033, 3.371], [12.877, 4.359, 14.03], [12.113, 14.042, 7.902], [12.953, 13.701, 3.722], [14.994, 3.593, 12.079], [1.68, 6.305, 4.545], [4.559, 3.057, 4.137], [13.482, 5.577, 6.659], [7.9, 12.949, 3.811], [2.651, 14.295, 6.881], [9.221, 6.498, 4.506], [10.477, 10.707, 9.602], [5.987, 13.724, 14.835], [11.299, 6.919, 7.866], [9.818, 12.836, 6.86], [8.365, 8.625, 8.592], [14.081, 2.803, 3.279], [3.979, 13.715, 4.359], [13.644, 6.98, 14.591], [2.169, 10.313, 6.182], [5.586, 9.952, 10.813], [14.089, 0.433, 0.375], [12.941, 2.338, 9.134], [15.01, 6.528, 1.914], [5.743, 12.284, 2.132], [1.707, 5.532, 12.74], [8.702, 8.552, 2.517], [2.415, 9.283, 3.191], [7.61, 10.614, 12.603]]}}, "run_times": ["melt and quench on a learned NEP in LAMMPS, and an anneal on PET-MAD-S 1.6, 6 runs (97 to 104 atoms): 943 to 1,326 s each on 4 vCPUs (AMD EPYC).", "r²SCAN+rVV10 relaxation in VASP, 5 runs (97 to 103 atoms): 716 to 2,687 s each on 16 vCPUs (AMD EPYC, Intel Xeon).", "a step, with no result, 3 runs: 86 to 135 s each on 16 vCPUs (AMD EPYC).", "r²SCAN+rVV10 elastic constants in VASP, 5 runs (97 to 103 atoms): 899 to 3,066 s each on 16 vCPUs (AMD EPYC, Intel Xeon).", "HSE06 levels in VASP, 3 runs (97 to 103 atoms): 186 to 284 s each on 16 vCPUs (AMD EPYC).", "r²SCAN optical spectrum in VASP, 3 runs (97 to 103 atoms): 753 to 927 s each on 16 vCPUs (AMD EPYC)."]}